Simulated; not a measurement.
{"formula": "Tl2BrF3", "space_group": "C2/m", "property": "relaxed structure and formation energy", "method": {"name": "r²SCAN+rVV10", "program": "our DFT code", "known_error": "On layered crystals in our tests, it missed measured formation enthalpies by 0.08 eV per atom and volumes by 1.9% on average; but in 131 F-rich crystals, r²SCAN+rVV10, mostly without a U, made every volume smaller than the measured one, by 6% on average. Its competing phases and elements may have used any of our builds. Put on one zero, their energies agreed within 0.13 meV per atom in nine of ten, but about one magnetic run in fifty ended in another state."}, "notes": ["The values with spin–orbit coupling rest on a further run, with no atom moved. All the others leave it out. In our tests on six compounds, our DFT code and VASP differed by 0.01 eV per atom on average in the coupling's effect on the formation energy.", "The hull is built from a list of measured and predicted phases of these elements, in the same method. Most of those were relaxed by a learned potential and then loosely by DFT, which in a few left the potential's cell as it was.", "Without spin–orbit coupling, which lowers free atoms of Tl, Pb, Bi and Po, the cohesive energy is too high.", "A label such as Tl1 counts that element's sites, in the structure's order.", "The formation energy is relative to hcp Tl, solid Br₂ and F₂ molecules.", "Our list of phases has no other structure of this formula, so none was compared.", "The gap of a halide in r²SCAN+rVV10 is typically 25 to 35% too narrow, by our tests."], "structure": {"cell": {"a": 16.909, "b": 4.37, "c": 8.083, "beta": 120.25}, "sites": [["Tl", "4i", 0.1199, 0, 0.1951], ["Tl", "4i", 0.3831, 0, 0.1863], ["Br", "4i", 0.1689, 0, 0.5484], ["F", "4i", 0.0265, 0, 0.8719], ["F", "4i", 0.2073, 0, 0.0737], ["F", "4i", 0.3947, 0, 0.8667]], "relaxed_in": "r²SCAN+rVV10", "before_relaxation": {"source": "a calculated one from the Alexandria database", "space_group": "C2/m", "cell": {"a": 17.864, "b": 4.502, "c": 8.204, "beta": 114.49}, "sites": [["Tl", "4i", 0.1055, 0, 0.176], ["Tl", "4i", 0.3627, 0, 0.1705], ["Br", "4i", 0.157, 0, 0.5168], ["F", "4i", 0.0311, 0, 0.8745], ["F", "4i", 0.2003, 0, 0.0687], ["F", "4i", 0.3956, 0, 0.8712]]}}, "values": {"formation_energy_eV_per_atom": -1.715, "energy_above_hull_meV_per_atom": 7, "cohesive_energy_eV_per_atom": 3.19, "band_gap_eV": 1.95, "gap_is_direct": false, "least_direct_gap_eV": 2.1, "density_g_per_cm3": 7.02, "volume_Å3_per_atom": 21.5, "magnetic_order": "none", "formation_energy_with_spin_orbit_eV_per_atom": -1.663, "band_gap_with_spin_orbit_eV": 1.92, "least_direct_gap_with_spin_orbit_eV": 2.05, "dimensions_of_bonding": 2, "is_polar": false, "nearest_neighbours_Å": {"Tl–F": 2.15, "Tl–Br": 2.54}, "neighbours": {"Tl1": "5 F at 2.15 to 2.27 Å and 1 Br at 2.54 Å [TlF₅Br octahedron, angles 71 to 127°]", "Tl2": "6 F at 2.63 to 2.88 Å and 2 Br at 3.47 Å", "Br": "3 Tl (1 at 2.54 and 2 at 3.47 Å)", "F1": "4 Tl (1 at 2.25, 1 at 2.27 and 2 at 2.84 Å, the nearest two 109° apart)", "F2": "4 Tl (1 at 2.15, 1 at 2.63 and 2 at 2.88 Å)", "F3": "3 Tl (2 at 2.23 and 1 at 2.69 Å, the nearest two 158° apart)"}, "shortest_distances_of_other_pairs_Å": {"Tl–Tl": 3.68}, "lowest_mixture_of_other_formulas": [{"formula": "Tl2F5", "space_group": "P6_3mc", "share_of_atoms": 0.389, "formation_energy_eV_per_atom": -2.076, "structure_is_by_analogy": true}, {"formula": "TlF2", "space_group": "P2_1/c", "share_of_atoms": 0.333, "formation_energy_eV_per_atom": -2.054, "structure_is_by_analogy": true}, {"formula": "Tl2Br3", "space_group": "C2/c", "share_of_atoms": 0.278, "formation_energy_eV_per_atom": -0.826, "structure_is_from": "the Materials Project"}], "energy_above_that_mixture_meV_per_atom": 7}, "notes_on_the_results": {"notes": ["DFT reaches this structure both by itself and after a learned potential has taken the relaxation's first steps. No distortion of lower symmetry was looked for, except any that an order of spins or orbitals brings, so the crystal may be unstable against one.", "Through its 1 Br and 5 F, Tl1 shares faces with 2 Tl, an edge with 1 Tl, and corners with 7 Tl (Tl–F/Br–Tl 125 to 158°). Through its 2 Br and 6 F, Tl2 shares faces with 4 Tl, edges with 2 Tl, and corners with 5 Tl.", "The strongest bonds, judged by their lengths, form layers, and the shortest contact between those is Br–F at 3.36 Å.", "No moments survive from a start with parallel spins.", "The band gap is indirect, from Γ to the zone-boundary point k = (1, 0, −0.5). The least direct gap lies at the zone-boundary point k = (1, 0, −0.5). Here k is in the reciprocal axes of the conventional cell."]}, "run_times": {"relaxation_and_ground_state": ["The learned potential PET-MAD, first guess at the structure, which DFT may not use (12 atoms): 13 s on 4 vCPUs (Intel Xeon).", "Our DFT code, r²SCAN+rVV10 single point, 3 runs (12 atoms): from 5 s (24 k-points) to 13 s (36 k-points, spin-polarised) on 4 vCPUs (AMD EPYC), summing to 30 s.", "Our DFT code, r²SCAN+rVV10 relaxation, 4 runs (12 atoms): from 4 s (48 k-points, 2 steps) to 10 s (36 k-points, 10 steps) on 16 vCPUs (AMD EPYC), summing to 32 s.", "Our DFT code, r²SCAN+rVV10 relaxation (12 atoms, 24 k-points, 7 steps): 13 s on 4 vCPUs (AMD EPYC).", "Our DFT code, r²SCAN+rVV10 single point with band energies (12 atoms, 48 k-points, bands at 85 k-points): 6 s on 16 vCPUs (AMD EPYC).", "Our DFT code, r²SCAN+rVV10 single point with band energies (12 atoms, 48 k-points, bands at 22 k-points): 8 s on 4 vCPUs (AMD EPYC).", "Our DFT code, r²SCAN+rVV10+SOC single point with band energies (12 atoms, 24 k-points, bands at 11 k-points): 6 s on 16 vCPUs (AMD EPYC).", "Together these used 16 vCPU-minutes."]}}